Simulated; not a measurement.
{"formula": "MgTi3V5O16", "space_group": "P1", "property": "band gap", "method": {"name": "HSE06, without phonons or spin–orbit coupling", "program": "dft", "known_error": "In our tests on seven magnetic oxides of Ti or V, HSE06's gap was 0.9 to 2.2 eV wider than the measured one."}, "notes": ["The least direct gap is taken within one spin.", "HSE06 can hold up moments and open a false gap in a compound that is really a metal, as many with one d electron or a mixed valence are.", "Coordinates of k are in the reciprocal axes of the conventional cell.", "The remaining notes are on the crystal's structure and ground state.", "r²SCAN+U can choose the wrong magnetic order, or give one to a crystal that really has none."], "structure": {"cell": {"a": 5.85, "b": 5.882, "c": 9.174, "alpha": 89.85, "beta": 89.1, "gamma": 60.39}, "sites": [["Mg", "1a", -0.0027, 0.0032, -0.0005], ["Ti", "1a", 0.4995, 0.0009, 0.8099], ["Ti", "1a", 0.8734, 0.777, 0.3301], ["Ti", "1a", 1.0043, 0.5145, 0.822], ["V", "1a", 0.0183, 0.9961, 0.5898], ["V", "1a", 0.3388, 0.3288, 0.1046], ["V", "1a", 0.3489, 0.8341, 0.3129], ["V", "1a", 0.5198, 0.4937, 0.8095], ["V", "1a", 0.8123, 0.3128, 0.3348], ["O", "1a", 0.0004, 0.9849, 0.2106], ["O", "1a", 0.0084, 0.4711, 0.217], ["O", "1a", 0.1478, 0.1285, 0.4458], ["O", "1a", 0.1541, 0.6994, 0.4437], ["O", "1a", 0.1851, 0.1885, 0.9472], ["O", "1a", 0.1898, 0.629, 0.9464], ["O", "1a", 0.3302, 0.8355, 0.717], ["O", "1a", 0.3328, 0.3343, 0.7129], ["O", "1a", 0.5004, 0.4846, 0.2186], ["O", "1a", 0.497, 0.9854, 0.2152], ["O", "1a", 0.6256, 0.1868, 0.9471], ["O", "1a", 0.6674, 0.6519, 0.4254], ["O", "1a", 0.667, 0.67, 0.9213], ["O", "1a", 0.7165, 0.133, 0.4494], ["O", "1a", 0.8275, 0.329, 0.7163], ["O", "1a", 0.8417, 0.8357, 0.7156]], "relaxed_in": "r²SCAN+U (U = 1.4 eV on Ti and 1 eV on V)", "starting_structure": "a calculated one from the Alexandria database"}, "values": {"band_gap_eV": 1.42, "gap_type": "indirect", "valence_top_at": "zone-boundary point k = (0.5, 0.5, 0)", "conduction_bottom_at": "Γ", "least_direct_gap_eV": 1.49, "least_direct_gap_at": "Γ", "sizes_of_the_largest_moments_within_atomic_spheres_μB": {"V": 1.49}}, "ground_state": {"method": "r²SCAN+U", "program": "dft", "energy_above_hull_meV_per_atom": 73, "band_gap_eV": 0.44, "magnetic_order": "ferromagnetic"}, "notes_on_the_results": {"notes": ["Both edges belong to the majority spin."]}, "run_times": {"this_property": ["HSE06 single point with band energies (25 atoms, 32 k-points, bands at 7 k-points, spin-polarised): 2.2 min on 16 vCPUs (AMD EPYC)."]}}